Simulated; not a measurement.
{"formula": "MgS", "space_group": "Fm-3m", "property": "relaxed structure and ground state", "method": {"name": "optB86b-vdW", "program": "VASP 6.6.1", "in_general": "The crystal is relaxed with density functional theory in VASP, a plane-wave PAW code, using optB86b-vdW, a nonlocal van der Waals functional, with spin. DFT starts from a learned potential's guess (PET-MAD or PET-OMat) where that lies near the starting structure, and from the starting structure too where the guess goes far. A few collinear magnetic orders are tried wherever a moment survives, and the relaxation keeps the starting symmetry unless such an order lowers it. All this is at 0 K, for perfectly ordered crystals, without zero-point energy, spin–orbit coupling or a Hubbard U. VASP gives the energies, forces and stresses, and our own optimiser moves the atoms and the cell, with the stress corrected for the finite cutoff."}, "structure": {"cell": {"a": 5.205}, "sites": [["Mg", "4a", 0, 0, 0], ["S", "4b", 0.5, 0.5, 0.5]], "relaxed_in": "optB86b-vdW", "starting_structure": "a measured one from the Crystallography Open Database", "before_relaxation": {"space_group": "Fm-3m", "cell": {"a": 5.203}, "sites": [["Mg", "4a", 0, 0, 0], ["S", "4b", 0.5, 0.5, 0.5]]}}, "values": {"volume_Å3_per_atom": 17.62, "density_g_per_cm3": 2.66, "formation_energy_eV_per_atom": -1.564, "band_gap_eV": 2.82, "least_direct_gap_eV": 3.78, "magnetic_order": "none"}, "measured": ["Measured at an unlisted temperature: a = 5.203 Å (Wyckoff, Crystal Structures, volume 1, 1963; COD 9008672). The relaxed volume is 0.1% larger."], "notes_on_the_results": {"notes": ["Relaxed MgS: space group Fm-3m, 2 atoms in the primitive cell, 17.62 Å³ per atom, 2.66 g/cm³", "Neighbours: Mg has 6 S at 2.60 Å [MgS₆ octahedron]. S has 6 Mg at 2.60 Å. The shortest Mg–Mg distance is 3.68 Å.", "Formation energy: −1.564 eV per atom, from hcp Mg (space group P6_3/mmc) and orthorhombic S₈ (space group Fddd).", "Magnetism: no moments survive from a start with parallel spins.", "Band gap (optB86b-vdW): 2.82 eV, indirect, from Γ to X. The least direct gap is 3.78 eV, at Γ."]}, "run_times": {"this_calculation": ["VASP, optB86b-vdW single point, 2 runs (2 atoms): 9 s (5×5×5 k-mesh, spin-polarised, light settings) and 12 s (8×8×8 k-mesh) on 16 vCPUs (Intel Xeon).", "The learned potential PET-OMat, finite-difference Hessian to precondition DFT's relaxation (2 atoms): 12 s on 4 vCPUs (AMD EPYC).", "VASP, optB86b-vdW relaxation (2 atoms, 5×5×5 k-mesh, 3 steps): 16 s on 16 vCPUs (AMD EPYC).", "VASP, optB86b-vdW single point with band energies (2 atoms, 6×6×6 k-mesh, bands at 125 k-points): 17 s on 16 vCPUs (AMD EPYC).", "Together these used 15 vCPU-minutes."]}}